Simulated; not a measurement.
{"material": "amorphous SiO₂/largely crystalline HfO₂ with an oxide layer of 75% Rb and 25% Ti", "family": "dipole layers between amorphous silica and largely crystalline hafnia", "design": {"dopant": "Ti", "codopant": "Rb", "share": 75}, "added_cations_1e14_per_cm2": {"Rb": 5.44, "Ti": 1.81}, "method": "Learned potentials made this structure. NEP89 quenched the two films, and PET-MAD relaxed them, and then, with every mass set to 25 u, melted the middle of the stack at 5000 K, held it at 3200 K for 4.5 ps, cooled it to 1400 K in 9 ps and then to 100 K, and relaxed it. r²SCAN at 500 eV (PAW, Γ point, dipole correction) then relaxed it for up to 12 steps, towards 0.12 eV/Å. Atoms tagged 0 stayed where the potentials put them, and those tagged 2 moved as one body. The undoped stacks' and crystalline oxides' values were calculated beforehand in the DFT code, with the same PAW files. A threshold shift is the vacuum step of a blank, which is the same stack with a layer of HfO₂, less this stack's.", "check_against_measurements": "This method missed its check: for six elements, differences between mean shifts were 0.32 V off, where 0.25 was allowed and predicting no change gives 0.44. That supports a large change's direction, and not its size. The other quantities are unchecked. No measured shift was compared for Rb. Measured with Ti alone, in other stacks: about +0.25 V for 1 nm of its oxide (Maeng et al., Applied Physics Letters 96, 082905, 2010).", "limits": "There is no silicon channel, gate metal or fixed charge, and the layer was put at the interface by hand. The potentials have no explicit long-range electrostatics. PET-MAD's energies favour large dipoles more than r²SCAN's do, so it probably exaggerates differences between layers. The slab's free faces can set its gap. The melt's height is fixed by an assumed volume for each oxide, which the added thickness mostly repeats.", "note": "This is one small glass. Its step scatters from glass to glass by 0.6 to 1.2 V, depending on the layer, so only the mean of many is a prediction. A state's shares are as the DFT code divides it among the atoms, and another division would give other shares.", "zero_of_the_shifts": "The blank only adds HfO₂ to HfO₂, which should shift nothing, yet its vacuum step lies 0.26 ± 0.05 V from that of the stack with no layer, for an unknown cause. So the zero of these shifts is unsure by about that much, and those from the blank were mostly more negative than the measured ones.", "threshold_shift_of_all_cells_V": {"mean": -1.564, "standard_error": 0.106, "cells": 126, "mean_from_the_stack_with_no_layer": -1.302}, "r2SCAN": {"vacuum_step_hafnia_less_silica_eV": -0.699, "slab_gap_eV": 3.773, "highest_filled_state_shares": {"O": 0.94, "Si": 0.0, "Hf": 0.05, "Ti": 0.0, "Rb": 0.01}, "lowest_empty_state_shares": {"O": 0.55, "Si": 0.13, "Hf": 0.03, "Ti": 0.03, "Rb": 0.26}, "threshold_shift_V": -0.356, "largest_force_left_eV_per_angstrom": 0.113, "dopants": {"Rb": {"effective_coordination_number": 4.91, "oxygen_bond_angstrom": 2.894, "share_of_its_oxygens_on_Si": 0.5, "share_of_its_oxygens_on_Hf": 0.43}, "Ti": {"effective_coordination_number": 3.75, "oxygen_bond_angstrom": 1.831, "share_of_its_oxygens_on_Si": 0.14, "share_of_its_oxygens_on_Hf": 0.57}}, "Si_O_Si_bridges": 47, "oxygens_on_one_Si": 3, "O_O_bonds": 0}, "structure_from_the_learned_potentials": {"cell_angstrom": [10.5, 10.5, 29.0], "elements": "O Si O O O Si Si Si Si O O Si O O Si O O Si O O O Si O O O O O Si Si Si O O O O O Si O Si O Si O O O Si Si O O O Si Si O O Si O Si O O O O O O Si O O Si O O O O O O Si Hf O O Hf O Hf O Hf O O Hf O Hf O O O O O Hf Hf Hf O O Hf O O O Hf O Hf O Hf O O O O Hf Hf Hf Hf O Hf O O O Hf O O O O O Hf O Hf O O O O Hf O O O O Hf O O O O O Hf O O Ti O O O O Rb Rb O Rb Rb O Rb Ti O Rb", "tags": "000101101000011110101101111000110100010111000001100111101000011001010111222211211122221111112221221122221111221112222112212122111112211121222211111111111111111", "positions_angstrom": [[9.705, 2.914, 5.202], [5.353, 4.503, 6.613], [2.316, 9.972, 5.727], [7.257, 4.157, 11.145], [0.91, 6.389, 7.543], [9.576, 7.952, 13.446], [5.431, 0.612, 11.736], [0.956, 6.766, 5.944], [0.069, 5.983, 11.139], [6.154, 0.969, 7.808], [7.594, 1.298, 5.64], [10.492, 2.656, 8.352], [0.578, 3.699, 7.257], [5.694, 8.562, 8.647], [5.857, 3.651, 11.804], [1.259, 6.661, 10.155], [1.991, 2.407, 11.195], [9.18, 1.547, 5.979], [5.382, 0.117, 10.221], [6.654, 5.392, 6.234], [0.555, 4.534, 11.77], [2.48, 0.858, 11.472], [1.204, 1.643, 8.73], [1.427, 0.216, 12.479], [8.054, 8.084, 12.823], [5.544, 4.259, 13.271], [9.188, 5.797, 10.351], [7.882, 5.614, 7.239], [3.874, 9.891, 6.264], [2.011, 6.292, 8.728], [10.439, 6.916, 12.474], [6.646, 6.427, 10.02], [5.508, 2.968, 6.096], [2.664, 4.726, 9.146], [10.183, 0.298, 5.629], [0.75, 9.684, 6.192], [4.953, 0.424, 5.561], [6.961, 7.793, 9.084], [9.308, 1.839, 7.577], [4.072, 3.788, 9.265], [0.012, 10.338, 10.358], [4.629, 4.04, 10.807], [0.666, 5.363, 5.12], [6.073, 1.426, 6.243], [3.725, 6.947, 6.426], [9.153, 5.271, 6.394], [5.13, 4.514, 8.234], [4.171, 2.15, 9.08], [0.44, 2.973, 11.249], [10.303, 4.247, 5.936], [4.221, 5.457, 5.968], [10.134, 3.206, 9.832], [1.11, 0.082, 9.174], [8.586, 0.055, 11.901], [7.698, 5.19, 9.984], [3.804, 10.355, 7.828], [10.143, 1.913, 12.187], [2.442, 7.147, 5.49], [4.506, 8.368, 6.189], [0.769, 9.697, 7.826], [0.193, 8.203, 5.726], [7.67, 9.25, 11.721], [6.217, 9.818, 12.371], [7.91, 7.113, 7.89], [4.909, 0.551, 8.777], [2.506, 10.443, 10.091], [7.689, 4.542, 8.46], [6.11, 2.034, 11.996], [3.37, 6.848, 8.022], [3.9, 0.717, 12.255], [7.785, 8.691, 10.228], [10.278, 0.166, 12.007], [0.928, 6.517, 23.441], [0.92, 2.514, 21.873], [0.928, 5.04, 22.057], [4.426, 1.263, 23.454], [6.13, 1.326, 19.466], [6.304, 1.57, 17.346], [2.678, 5.366, 23.873], [1.233, 1.755, 19.407], [10.431, 5.449, 17.251], [9.829, 6.741, 19.405], [6.176, 3.926, 22.347], [6.178, 0.114, 23.88], [0.925, 1.26, 23.453], [7.924, 10.293, 22.059], [8.172, 0.872, 17.406], [2.528, 3.583, 20.307], [1.75, 3.651, 17.986], [0.46, 1.308, 17.599], [7.812, 7.712, 19.634], [4.353, 2.912, 19.743], [7.927, 6.516, 23.444], [4.423, 7.763, 21.866], [0.926, 10.295, 22.052], [9.495, 7.166, 17.074], [2.675, 2.556, 23.828], [7.922, 2.516, 21.868], [7.576, 3.38, 18.049], [6.315, 4.967, 18.305], [6.179, 7.806, 23.821], [7.926, 1.264, 23.452], [4.427, 10.291, 22.064], [2.676, 3.924, 22.352], [9.509, 9.068, 20.204], [1.083, 10.282, 19.405], [9.561, 1.267, 19.83], [5.691, 5.054, 16.285], [6.176, 9.178, 22.349], [9.675, 9.18, 22.338], [4.664, 10.011, 19.238], [0.585, 5.067, 19.101], [5.092, 0.006, 17.328], [4.427, 6.51, 23.448], [2.67, 7.809, 23.818], [9.669, 2.56, 23.83], [7.922, 7.766, 21.859], [0.943, 8.27, 19.688], [2.03, 6.471, 19.546], [9.677, 5.371, 23.871], [4.426, 5.04, 22.058], [10.206, 9.434, 13.288], [9.677, 7.811, 23.808], [4.09, 6.957, 19.828], [4.423, 2.512, 21.868], [2.675, 9.177, 22.344], [3.31, 1.179, 19.393], [3.565, 3.485, 15.422], [8.271, 8.742, 17.928], [4.237, 5.1, 18.819], [9.66, 10.326, 18.364], [9.678, 0.116, 23.869], [6.177, 5.364, 23.872], [6.246, 9.116, 20.205], [0.34, 8.566, 17.689], [7.999, 2.46, 19.787], [2.672, 0.114, 23.872], [9.73, 3.858, 20.08], [7.926, 5.043, 22.056], [0.929, 7.765, 21.855], [6.173, 2.557, 23.822], [9.674, 3.928, 22.352], [6.165, 6.46, 19.806], [2.954, 8.853, 20.253], [5.312, 3.756, 15.074], [6.296, 2.267, 15.412], [4.878, 3.025, 17.775], [9.502, 7.472, 14.996], [6.225, 3.804, 20.225], [2.566, 0.654, 15.89], [8.016, 0.276, 14.617], [4.443, 8.168, 18.384], [5.655, 7.873, 16.036], [4.168, 7.899, 10.691], [2.824, 5.927, 16.515], [2.064, 5.429, 14.022], [3.264, 4.447, 17.154], [7.722, 6.336, 17.802], [9.617, 3.153, 16.148]]}, "structure_after_r2SCAN": {"cell_angstrom": [10.5, 10.5, 29.0], "elements": "O Si O O O Si Si Si Si O O Si O O Si O O Si O O O Si O O O O O Si Si Si O O O O O Si O Si O Si O O O Si Si O O O Si Si O O Si O Si O O O O O O Si O O Si O O O O O O Si Hf O O Hf O Hf O Hf O O Hf O Hf O O O O O Hf Hf Hf O O Hf O O O Hf O Hf O Hf O O O O Hf Hf Hf Hf O Hf O O O Hf O O O O O Hf O Hf O O O O Hf O O O O Hf O O O O O Hf O O Ti O O O O Rb Rb O Rb Rb O Rb Ti O Rb", "tags": "000101101000011110101101111000110100010111000001100111101000011001010111222211211122221111112221221122221111221112222112212122111112211121222211111111111111111", "positions_angstrom": [[9.705, 2.914, 5.202], [5.353, 4.503, 6.613], [2.316, 9.972, 5.727], [7.33, 4.128, 11.068], [0.91, 6.389, 7.543], [9.585, 8.025, 13.309], [5.434, 0.668, 11.726], [0.956, 6.766, 5.944], [0.092, 6.012, 11.092], [6.154, 0.969, 7.808], [7.594, 1.298, 5.64], [10.492, 2.656, 8.352], [0.578, 3.699, 7.257], [5.658, 8.523, 8.641], [5.907, 3.711, 11.728], [1.295, 6.686, 10.144], [2.01, 2.455, 11.157], [9.18, 1.547, 5.979], [5.392, 0.136, 10.218], [6.654, 5.392, 6.234], [0.561, 4.578, 11.758], [2.488, 0.904, 11.445], [1.204, 1.643, 8.73], [1.425, 0.289, 12.445], [8.062, 8.138, 12.708], [5.681, 4.494, 13.113], [9.229, 5.831, 10.282], [7.882, 5.614, 7.239], [3.874, 9.891, 6.264], [2.011, 6.292, 8.728], [10.461, 6.994, 12.372], [6.687, 6.447, 10.035], [5.508, 2.968, 6.096], [2.65, 4.716, 9.125], [10.183, 0.298, 5.629], [0.75, 9.684, 6.192], [4.953, 0.424, 5.561], [6.957, 7.8, 9.074], [9.308, 1.839, 7.577], [4.061, 3.784, 9.249], [0.014, 10.344, 10.325], [4.652, 4.067, 10.761], [0.666, 5.363, 5.12], [6.073, 1.426, 6.243], [3.725, 6.947, 6.426], [9.153, 5.271, 6.394], [5.13, 4.514, 8.234], [4.163, 2.147, 9.065], [0.462, 3.022, 11.227], [10.303, 4.247, 5.936], [4.221, 5.457, 5.968], [10.154, 3.247, 9.812], [1.12, 0.085, 9.164], [8.576, 0.141, 11.809], [7.74, 5.213, 9.962], [3.804, 10.355, 7.828], [10.152, 1.966, 12.152], [2.442, 7.147, 5.49], [4.506, 8.368, 6.189], [0.769, 9.697, 7.826], [0.193, 8.203, 5.726], [7.665, 9.335, 11.651], [6.23, 9.883, 12.361], [7.91, 7.113, 7.89], [4.909, 0.551, 8.777], [2.517, 10.459, 10.08], [7.689, 4.542, 8.46], [6.089, 2.099, 11.983], [3.37, 6.848, 8.022], [3.902, 0.757, 12.236], [7.76, 8.766, 10.16], [10.277, 0.23, 11.951], [1.196, 6.805, 23.113], [1.188, 2.803, 21.545], [1.196, 5.328, 21.729], [4.694, 1.551, 23.126], [6.344, 1.623, 19.166], [6.551, 1.868, 17.069], [2.946, 5.654, 23.545], [1.494, 2.046, 19.093], [10.7, 5.68, 16.967], [10.122, 7.025, 19.092], [6.444, 4.214, 22.019], [6.446, 0.403, 23.552], [1.192, 1.548, 23.125], [8.192, 10.582, 21.731], [8.418, 1.175, 17.179], [2.783, 3.864, 19.986], [2.024, 3.948, 17.679], [0.705, 1.616, 17.295], [8.046, 8.018, 19.343], [4.609, 3.188, 19.427], [8.195, 6.804, 23.116], [4.691, 8.052, 21.538], [1.194, 10.583, 21.724], [9.743, 7.392, 16.873], [2.943, 2.845, 23.5], [8.189, 2.804, 21.54], [7.816, 3.662, 17.735], [6.574, 5.256, 18.047], [6.447, 8.094, 23.493], [8.194, 1.553, 23.124], [4.695, 10.579, 21.737], [2.944, 4.212, 22.024], [9.784, 9.349, 19.885], [1.355, 10.574, 19.098], [9.832, 1.545, 19.542], [5.917, 5.36, 16.035], [6.444, 9.466, 22.021], [9.943, 9.469, 22.01], [4.92, 10.299, 18.92], [0.86, 5.344, 18.818], [5.352, 0.297, 17.009], [4.695, 6.799, 23.12], [2.938, 8.097, 23.491], [9.937, 2.848, 23.502], [8.19, 8.054, 21.531], [1.224, 8.561, 19.356], [2.306, 6.762, 19.226], [9.945, 5.659, 23.543], [4.694, 5.328, 21.73], [10.192, 9.507, 13.168], [9.945, 8.099, 23.481], [4.361, 7.251, 19.526], [4.691, 2.8, 21.54], [2.943, 9.465, 22.016], [3.569, 1.468, 19.046], [3.743, 3.779, 15.179], [8.53, 9.03, 17.634], [4.504, 5.378, 18.539], [9.938, 10.609, 18.069], [9.946, 0.404, 23.541], [6.444, 5.653, 23.544], [6.516, 9.416, 19.882], [0.6, 8.846, 17.373], [8.278, 2.728, 19.465], [2.94, 0.402, 23.544], [9.984, 4.137, 19.766], [8.194, 5.331, 21.728], [1.196, 8.053, 21.527], [6.441, 2.845, 23.495], [9.942, 4.216, 22.024], [6.414, 6.749, 19.545], [3.237, 9.15, 19.917], [5.506, 4.01, 14.906], [6.512, 2.511, 15.13], [5.12, 3.316, 17.443], [9.56, 7.549, 14.833], [6.494, 4.085, 19.902], [2.83, 0.967, 15.634], [8.105, 0.363, 14.527], [4.748, 8.442, 18.069], [5.878, 8.118, 15.713], [4.17, 7.904, 10.73], [3.104, 6.278, 16.244], [2.142, 5.714, 13.898], [3.514, 4.78, 16.885], [7.976, 6.612, 17.575], [9.837, 3.422, 15.763]]}, "run_times": ["melt and quench of 2 cells with the learned potential PET-MAD, 64 runs (159 atoms): 2,963 to 5,869 s each on 4 vCPUs (AMD EPYC, Intel Xeon).", "r²SCAN relaxation, 126 runs (159 atoms): 98 to 1,283 s each on 16 vCPUs (AMD EPYC, Intel Xeon).", "HSE06 single point, 4 runs (159 atoms): 597 to 708 s each on 16 vCPUs (AMD EPYC)."]}